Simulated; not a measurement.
{"formula": "YWN3", "space_group": "P2_1/m", "property": "point defect", "of": {"defect": "N vacancy", "site": ["N", "2e", 0.5612, 0.25, 0.6637]}, "method": {"name": "r²SCAN supercell at one k-point, searched from several starting structures in PBEsol, corrected for its size, and set against HSE06's band edges", "program": "VASP 6.6.1, with our DFT code for the band edges and the permittivity, and pydefect 0.10.1 for the correction", "known_error": "Seven anion vacancies' levels were 0.6 eV from measured ones on average; formation energies were 0.5 eV off for Schottky and Frenkel pairs, nearly all in halides, and a like calculation of neutral oxygen vacancies was 0.8 eV off."}, "notes": ["The remaining notes are on the crystal's structure and ground state.", "The gap in r²SCAN is typically 20 to 30% too narrow, by our tests."], "caution": "Some of these results are doubtful; see the notes after them.", "structure": {"cell": {"a": 5.714, "b": 3.633, "c": 7.924, "beta": 108.28}, "sites": [["Y", "2e", 0.2015, 0.25, 0.3998], ["W", "2e", 0.3847, 0.25, 0.8197], ["N", "2e", 0.0728, 0.25, 0.6539], ["N", "2e", 0.5612, 0.25, 0.6637], ["N", "2e", 0.6324, 0.25, 0.0904]], "relaxed_in": "r²SCAN", "starting_structure": "a calculated one from the Materials Project"}, "values": {"host_band_gap_eV": 2.39, "stable_charges": [3, 2, 1, 0], "further_charges_may_be_stable": true, "transition_levels": [{"charges": "+3/+2", "above_valence_band_eV": 1.48, "below_conduction_band_eV": 0.9}, {"charges": "+2/+1", "above_valence_band_eV": 1.59, "below_conduction_band_eV": 0.8}, {"charges": "+1/0", "above_valence_band_eV": null, "below_conduction_band_eV": null}], "formation_energy_with_fermi_level_at_valence_band_top_eV": {"+3": -2.98, "+2": -1.5, "+1": 0.09, "0": null}, "formation_energy_with_fermi_level_in_mid_gap_eV": 0.6, "growth_for_these_energies": {"chemical_potentials_from_elements_at_0_K_eV": {"N": -1.01}, "in_equilibrium_with": ["elemental W", "solid YN from the Materials Project"]}, "unpaired_electrons": {"+3": 0, "+2": 1, "+1": 0}, "capture_of_a_carrier": {"charge_before": 2, "captures": "hole", "zero_phonon_line_eV": 1.48, "relaxation_energy_eV": 0.81, "mean_phonon_energy_meV": 48, "huang_rhys_factor": 16.7, "classical_barrier_to_nonradiative_capture_eV": 0.14, "emission_peak_if_radiative_eV": 0.68, "emission_width_at_300_K_eV": 0.54}}, "ground_state": {"method": "r²SCAN", "program": "our DFT code", "energy_above_hull_meV_per_atom": 36, "magnetic_order": "none"}, "notes_on_the_results": {"notes": ["Charges from +3 to +1 were calculated, in a supercell of 80 atoms whose images lie 10.9 Å apart. There, at one mean-value k-point, away from Γ, VASP relaxed eight defect structures with PBEsol, and then, with r²SCAN, the best at each charge that the defect held. A relaxation stops, often at its first step in the second functional, once it is predicted to gain under 4 meV more in the first or 8 meV in the second, and that gain is counted. One that runs out of steps may have up to 50 meV left. The size correction (after Kumagai and Oba) uses a static permittivity of 13 to 24 by axis. Of three sites it is on the one that is lowest at a charge of +3, by 0.09 and 0.10 eV in PBEsol. Its other charges were started only there, and on another site its levels may differ.", "Aligned by the mean electrostatic potential, HSE06's valence-band top lies 0.42 eV below r²SCAN's, and its conduction-band bottom 0.27 eV above r²SCAN's, whose gap is 1.70 eV with the supercell's settings. These values leave out spin–orbit coupling, which hardly changes the ground state's gap. Unless it is said below, a deep level stays put while those edges move, so its depth changes by that edge's shift.", "The level (+1/0) isn't settled: at a charge of 0, its electron might trap itself in so polar a crystal, and no distortion that would trap it was calculated. It isn't known whether the defect can turn negative.", "At a charge of +3, one N atom nearby moves 2.7 Å, into the empty site (so that the vacancy is then on that atom's site), and then has 1 W at 1.85 Å and 3 Y at 2.40 to 2.49 Å. At a charge of +2, with one unpaired electron and 43% of the atoms' spin on one W, one N atom nearby moves 2.6 Å, into the empty site (so that the vacancy is then on that atom's site), and then has 1 W at 1.82 Å and 3 Y at 2.41 to 2.49 Å. At a charge of +1, one N atom nearby moves 2.6 Å, into the empty site (so that the vacancy is then on that atom's site), and then has 1 W at 1.82 Å and 3 Y at 2.38 to 2.49 Å.", "By these energies the crystal can't form from N₂ at 1000 K and 1 bar (−1.03 eV for N), so the growth that needs the least of that gas is taken, whether or not it is the best.", "At a charge of +2 the defect can capture a hole from the valence-band top, which frees 1.48 eV. The atoms then move, by 3.3 amu^½ Å in mass-weighted distance, and give 0.81 eV to phonons, so the emission peaks at 0.68 eV. Of that relaxation, 0.20 eV is the correction for the cell's size, mostly for the ions' polarisation beyond it. The motion and its forces are only those within the cell. By the forces that set off that motion, the phonons' mean energy is 48 meV, and so the Huang–Rhys factor is 17. That makes the band 0.46 eV wide at half its height in the cold, and 0.54 eV at 300 K. The two states' parabolas cross 0.14 eV up, which is the classical barrier to capture without light. Any error in HSE06's gap passes into these energies. Stiff modes rule the phonons' mean energy, so the Huang–Rhys factor is a lower bound. In our tests in GaN, this method's emission peaks were 0.15 to 0.9 eV too low.", "These further numbers aren't settled. With a calculated band mass of 0.62 free-electron masses, a hydrogen-like model would bind the electron at a charge of 0 by roughly 0.025 eV.", "These numbers aren't settled, and are only for information. With the Fermi level at the valence-band top, the formation energy came out at 2.45 eV or less at a charge of 0. A bound isn't a run's energy, but that of the next charge with a weakly bound carrier added.", "With the Fermi level less than 0.99 eV above the valence-band top its energy is below zero, so it would form until it had pushed the Fermi level back.", "The charge +2 is stable by only 0.05 eV, which is within this method's error, so it may not be stable at all. At a charge of +3, +2 and +1 the vacancy has moved from the site that is named to a neighbouring one, which may be of another kind. Only the nearest neighbours are listed, so longer bonds may be left out.", "The remaining notes are on the crystal's structure and ground state.", "The crystal lies 36 meV per atom above another structure of this formula, one from our own calculations in space group Pnma."]}, "run_times": {"this_property": ["Our DFT code, r²SCAN single point (10 atoms, 60 k-points): 7 s on 4 vCPUs (AMD EPYC).", "Our DFT code, HSE06 single point with band energies (10 atoms, 60 k-points, bands at 1 k-point): 62 s on 16 vCPUs (AMD EPYC).", "Our DFT code, r²SCAN single point with band energies (10 atoms, 120 k-points, bands at 4 k-points): 9 s on 4 vCPUs (AMD EPYC).", "Our DFT code, r²SCAN DFPT Γ-point phonons, permittivity and Born charges with their ground state (10 atoms, 96 k-points, further k-points of its own for the field's response): 36 s on 16 vCPUs (AMD EPYC).", "pydefect, finite-size charge corrections, 13 runs: 2 to 5 s each on 4 vCPUs, summing to 42 s.", "Its runs, timed or not, include those on the perfect crystal, and any on an element, but not those behind its hull of competing phases."]}}